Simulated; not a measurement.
{"formula": "LaRhAsF", "space_group": "P4/nmm", "property": "plasma frequency and Fermi velocity", "method": {"name": "r²SCAN", "program": "The DFT code and BoltzTraP2 26.3.1", "known_error": "In our tests on 28 metals, its plasma frequencies missed the measured ones by 13% in the median and were mostly too high, most of all in the magnets Fe and FeSn, at 1.7 and 2.6 times the measured."}, "notes": ["BoltzTraP2 interpolated the bands from 2295 irreducible k-points. The sums over the Fermi surface are at 300 K, without spin–orbit coupling. The plasma frequency is Drude's, unscreened. All electrons are taken to have one mean free path λ, which isn't calculated. Correlations that make electrons heavier are left out."], "structure": {"origin_choice": 2, "cell": {"a": 4.034, "c": 8.736}, "sites": [["La", "2c", 0.25, 0.25, 0.3141], ["Rh", "2a", 0.75, 0.25, 0], ["As", "2c", 0.25, 0.25, 0.8348], ["F", "2b", 0.75, 0.25, 0.5]], "relaxed_in": "r²SCAN", "starting_structure": "a calculated one from the Alexandria database"}, "values": {"plasma_frequency_eV": 1.89, "rms_fermi_velocity_1e5_m_per_s": 3.17, "resistivity_times_mean_free_path_1e-16_ohm_m2": 46.1, "lowest_plasma_frequency_eV": 1.0, "highest_plasma_frequency_eV": 2.21, "resistivity_times_mean_free_path_along_best_axis_1e-16_ohm_m2": 34.1, "resistivity_times_mean_free_path_along_worst_axis_1e-16_ohm_m2": 154}, "ground_state": {"method": "r²SCAN", "program": "dft", "energy_above_hull_meV_per_atom": 52, "magnetic_order": "none"}, "notes_on_the_results": {"notes": ["The plasma frequency is 2.21 eV in the ab plane and 1.00 along c, with a root mean square of 1.89. On their own k-mesh, these sums have 0.24 states per eV and atom at the Fermi level.", "The resistivity times λ is 34.1 × 10⁻¹⁶ Ω m² in the ab plane and 154 along c, with a harmonic mean of 46.1."]}, "run_times": {"this_property": ["r²SCAN single point with band energies, 2 runs (8 atoms, 294 k-points): 14 s (bands at 65 k-points) and 16 s (bands at 147 k-points) on 4 vCPUs (AMD EPYC).", "r²SCAN single point with band energies, 7 runs (8 atoms, 294 k-points): from 10 s (bands at 320 k-points) to 26 s (bands at 2,295 k-points) on 16 vCPUs (AMD EPYC), summing to 98 s.", "BoltzTraP2, band interpolation and Boltzmann transport, 5 runs (8 atoms, 4 bands): from 3 s (65 irreducible k-points) to 48 s (2,295 irreducible k-points) on 4 vCPUs (AMD EPYC), summing to 67 s.", "Together these used 33 vCPU-minutes."]}}